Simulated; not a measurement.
{"formula": "NaHSeO4", "space_group": "P2_1/c", "property": "lattice thermal conductivity", "of": {"temperature_K": 300}, "method": {"name": "the phonons' Boltzmann equation with three-phonon, four-phonon and isotope scattering, and wave-like tunnelling between branches, on forces from r²SCAN", "program": "The DFT code, and phono3py 4.13, with our own scripts for the force constants, the four-phonon rates and the isotopes' scattering", "known_error": "In our test of r²SCAN near 300 K on 7 crystals with such strongly damped phonons, it was typically a factor of 1.4 from the measured value, and mostly too low. None of those was a metal or a magnet, or held hydrogen. Our first tests had four-phonon rates from the quartic constants alone. With this record's method, on r²SCAN's or r²SCAN+rVV10's forces from the DFT code, 68 crystals' conductivities near 300 K lay a median of 12% above their measured values, and missed them by a factor of 1.3 on average. Most of those have no molecular ion."}, "notes": ["The conductivity is a mean over directions, for the perfect lattice as it is at 0 K, whether or not that survives to this temperature.", "The force constants were fitted to the forces in 70 randomly displaced supercells, with Born charges found by perturbation theory with r²SCAN.", "The strongest bonds set the cubic forces' share, which says little of a loosely held atom.", "The carriers' medians are weighted by the heat that each mode carries, and that of the free path needn't be the product of the other two. These medians follow whichever modes still carry the heat, so more scattering can raise them.", "Branches are counted from the lowest at each wavevector.", "The phonons' mesh has 225 wavevectors, and a listed mode's share of the heat is that of all its equivalent wavevectors together. The modes nearest Γ also stand for the longer waves that the mesh misses, so their shares, and those of the lowest frequencies, depend on the mesh.", "Tunnelling between branches is in the conductivity, and is left out of the shares of the heat and of the medians.", "Hydrogen's zero-point motion is large, and its effect on the force constants is left out. In our test, r²SCAN gave LiH 1.5 times its measured conductivity, and NaH 3 times a pressed pellet's.", "An element's sites are numbered in the order in which the structure lists them.", "Wavevectors q are in the reciprocal axes of the conventional cell.", "The remaining notes are on the crystal's structure and ground state.", "The gap in r²SCAN is typically 20 to 30% too narrow, by our tests."], "caution": "Some of these results are doubtful; see the notes after them.", "values": {"conductivity_W_per_m_K": 1.2, "conductivity_by_axis_W_per_m_K": {"a": 1.2, "b": 1.4, "c": 1.1}, "principal_conductivities_W_per_m_K": [1.1, 1.2, 1.4], "isotopically_pure_conductivity_W_per_m_K": 1.2, "conductivity_in_100_nm_grains_W_per_m_K": 1.1, "conductivity_by_axis_within_one_100_nm_grain_W_per_m_K": {"a": 1.1, "b": 1.2, "c": 1.0}, "frequency_below_which_heat_is_carried_in_100_nm_grains_cm-1": {"50%": 46, "90%": 141}, "percent_of_heat_by_the_lowest_three_branches_in_100_nm_grains": 65, "lattice_thermal_diffusivity_mm2_per_s": 0.58, "isochoric_heat_capacity_MJ_per_m3_K": 2.15, "heat_carriers": {"median_free_path_nm": 9.7, "median_speed_km_per_s": 1.9, "median_lifetime_ps": 4.3, "percent_of_heat_capacity_that_carries_half_the_heat": 1.1}, "frequency_below_which_heat_is_carried_cm-1": {"50%": 45, "90%": 125}, "percent_of_heat_by_frequency_cm-1": {"0 to 20": 7, "20 to 40": 38, "40 to 60": 26, "60 to 80": 11, "80 to 100": 4, "100 to 120": 4, "120 to 140": 2, "140 to 160": 2, "160 to 180": 2, "180 to 200": 1, "over 200": 4}, "percent_of_heat_by_branch": {"1": 29, "2": 19, "3": 22, "4": 4, "5": 3, "6": 2, "7 to 84": 22}, "modes_that_carry_the_most_heat": [{"branch": 1, "at": "q = (1/9, 1/5, 0)", "equivalent_wavevectors": 4, "frequency_cm-1": 21, "speed_km_per_s": 1.9, "lifetime_ps": 29, "percent_of_heat": 3.6}, {"branch": 3, "at": "q = (0, 0, 1/5)", "equivalent_wavevectors": 2, "frequency_cm-1": 29, "speed_km_per_s": 3.7, "lifetime_ps": 12, "percent_of_heat": 3.2}, {"branch": 3, "at": "q = (1/9, 0, 0)", "equivalent_wavevectors": 2, "frequency_cm-1": 29, "speed_km_per_s": 3.8, "lifetime_ps": 12, "percent_of_heat": 3.2}, {"branch": 3, "at": "q = (0, 1/5, 0)", "equivalent_wavevectors": 2, "frequency_cm-1": 30, "speed_km_per_s": 3.3, "lifetime_ps": 8.7, "percent_of_heat": 2.2}, {"branch": 1, "at": "q = (1/9, 0, −1/5)", "equivalent_wavevectors": 2, "frequency_cm-1": 18, "speed_km_per_s": 2.0, "lifetime_ps": 26, "percent_of_heat": 2.0}, {"branch": 3, "at": "q = (1/9, 0, −1/5)", "equivalent_wavevectors": 2, "frequency_cm-1": 32, "speed_km_per_s": 3.6, "lifetime_ps": 7.9, "percent_of_heat": 1.9}, {"branch": 1, "at": "q = (0, 1/5, 1/5)", "equivalent_wavevectors": 4, "frequency_cm-1": 22, "speed_km_per_s": 1.9, "lifetime_ps": 13, "percent_of_heat": 1.7}, {"branch": 3, "at": "q = (0, 1/5, 1/5)", "equivalent_wavevectors": 4, "frequency_cm-1": 45, "speed_km_per_s": 3.5, "lifetime_ps": 3.8, "percent_of_heat": 1.6}], "heat_capacity_weighted_anharmonic_linewidth_percent_of_frequency": 4.2, "cubic_forces_at_classical_thermal_displacements_percent_of_harmonic": 17, "four_phonon_percent_of_heat_carrying_phonons_scattering": 12, "tunnelling_percent_of_conductivity": 25}, "structure": {"cell": {"a": 5.283, "b": 7.899, "c": 9.34, "beta": 111.83}, "sites": [["Na", "4e", -0.0028, 0.0019, 0.2954], ["H", "4e", 0.3731, 0.0366, 0.1317], ["Se", "4e", 0.4151, 0.7252, 0.5619], ["O", "4e", 0.2294, 0.6086, 0.0484], ["O", "4e", 0.2683, 0.2456, 0.8232], ["O", "4e", 0.2714, 0.5677, 0.6393], ["O", "4e", 0.3808, 0.6552, 0.3907]], "relaxed_in": "r²SCAN", "starting_structure": "a measured one from the Crystallography Open Database"}, "ground_state": {"method": "r²SCAN", "program": "dft", "energy_above_hull_meV_per_atom": 0, "magnetic_order": "none"}, "notes_on_the_results": {"notes": ["The isotopes' scattering is by Tamura's formula, with each atom's density of modes from our own sum over 11,904 wavevectors, in place of phono3py's widths.", "The four-phonon rates are our own sum of the golden rule. Beside the quartic constants, their amplitude has the cubic ones in second order, which cancel much of the quartic term where stiff bonds swing.", "Resonances, which the three-phonon rates already count, are subtracted from the four-phonon ones, and a rate that then falls below zero is set to zero.", "The direction of the lowest principal value lies 7° from the normal to a and b.", "The conductivity would be 11% higher without four-phonon scattering, and unchanged in the relaxation-time approximation.", "Our own correction for the longest sound waves, which phono3py's mesh samples poorly, gives 11% of the conductivity.", "The grains' walls are taken to scatter every phonon. The conductivity in grains includes 0.31 W/(m K) of tunnelling, which was calculated again with the walls' scattering added to the modes' widths. The values by axis within one grain include tunnelling.", "Tunnelling isn't calculated again for the mean values without four-phonon scattering and with one isotope of each element, but is held at 0.31 W/(m K).", "By the fitted force constants, the lowest optical mode at Γ is 62 cm⁻¹, with 48% of its kinetic energy on O (18% on O1 and 18% on O2) and 44% on Se; and the lowest mode of the waves that double the cell, at q = (0, 0, 1/2), is 37 cm⁻¹, with 46% of its kinetic energy on Se, 41% on O (12% on O2 and 11% on O3) and 13% on Na. Under 40 cm⁻¹ the fit can be off by tens of cm⁻¹, and can hide a weak instability. A mode can be low because its atoms are heavy, so these shares needn't show which atom is held most loosely.", "At 300 K its phonons are strongly damped. Heat then also shifts their frequencies, which is left out, and can change the value by a third or more.", "A separate calculation of its harmonic spectrum, by frozen waves, found no imaginary mode at its own wavevectors."]}, "run_times": {"this_property": ["Drawing of randomly displaced supercells: 3 s on 4 vCPUs (AMD EPYC).", "r²SCAN single point, 74 runs: from 7 s (140 atoms, 1 k-point) to 29 s (140 atoms, 6 k-points) on 16 vCPUs (AMD EPYC), summing to 16 min.", "r²SCAN DFPT permittivity and Born charges with their ground state (28 atoms, 24 k-points, further k-points of its own for the field's response): 21 s on 16 vCPUs (AMD EPYC).", "phono3py and our own script, phonon Boltzmann transport with three-phonon scattering and randomly sampled four-phonon processes, after a fit of force constants to given forces (28 atoms, 225 three-phonon q-points): 34 min on 16 vCPUs (Intel Xeon).", "Together these used 14 vCPU-hours."]}}